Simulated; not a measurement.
{"formula": "Ta2V2C3", "space_group": "C2/m", "property": "surface energy and work function", "of": {"face": "(0 0 1)", "termination": "V, with C at 0.50 Å beneath it as cut"}, "method": {"name": "r²SCAN on a slab", "program": "dft", "known_error": "In our r²SCAN tests, work functions were 0.2 eV too low on average and up to 0.7 (37 faces of 16 crystals), and five elements' mean surface energies within 21% of measurement; compounds' are untested."}, "notes": ["The surface stress is rough: in our test on one face of a metal, it went from 0.8 to 1.9 N/m with the mesh and the thickness.", "The cut breaks 25.3 Ta–V (3.13 Å), 12.7 V–C (2.03 Å) and 12.7 V–V (2.73 Å) bonds per nm², for the two new faces together.", "The slab is bare and stoichiometric. A learned potential (PET-OMat) chose its cut and starting positions, from which r²SCAN relaxed it. A reconstruction may have been missed, and no other thickness was tried.", "The values leave out spin–orbit coupling."], "structure": {"cell": {"a": 10.317, "b": 3.064, "c": 5.201, "beta": 106.11}, "sites": [["Ta", "4i", 0.3832, 0, 0.1426], ["V", "4i", 0.1466, 0, 0.3519], ["C", "2a", 0, 0, 0], ["C", "4i", 0.2475, 0, 0.7471]], "relaxed_in": "r²SCAN", "starting_structure": "a calculated one from the Alexandria database", "slab": {"atoms": 21, "thickness_A": 15.0, "surface_cell": {"a": 3.06, "b": 5.38, "gamma": 73.5}}}, "values": {"surface_energy_J_per_m2": 2.41, "work_function_eV": 3.77, "tensile_surface_stress_averaged_over_directions_N_per_m": 1.9, "outer_atoms_move_out_from_slab_middle_A": {"V": -0.13}}, "ground_state": {"method": "r²SCAN", "program": "dft", "energy_above_hull_meV_per_atom": 2, "magnetic_order": "none"}, "run_times": {"this_property": ["The learned potential PET-OMat, first guess at the structure, which DFT may not use (7 atoms): 9 s on 4 vCPUs (AMD EPYC).", "The learned potential PET-OMat, screening and relaxations of candidate slabs, 3 runs (at most 112 atoms): from 30 s (1 face) to 1.8 min (15 faces) on 16 vCPUs, summing to 3.4 min.", "r²SCAN relaxation in a fixed cell (35 atoms, 36 k-points, cell with vacuum, 6 steps): 4 s on one H100 GPU.", "r²SCAN single point, 2 runs: 20 s (7 atoms, 2,430 k-points) and 40 s (35 atoms, 81 k-points, cell with vacuum) on 16 vCPUs (AMD EPYC).", "r²SCAN single point (7 atoms, 2,574 k-points): 63 s on 4 vCPUs (Intel Xeon 6975P-C).", "r²SCAN relaxation in a fixed cell, 3 runs (cell with vacuum, 6 steps): from 23 s (21 atoms, 84 k-points) to 56 s (42 atoms, 42 k-points) on 16 vCPUs (AMD EPYC), summing to 1.9 min.", "r²SCAN single point, 5 runs: from 21 s (7 atoms, 2,772 k-points) to 64 s (42 atoms, 99 k-points, cell with vacuum) on 16 vCPUs, summing to 3.1 min.", "Together these used 2.6 vCPU-hours and 4 s of an H100.", "These runs were for 4 cuts of its faces together."]}}